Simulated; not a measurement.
{"material": "amorphous SiO₂/largely crystalline HfO₂ with an oxide layer of 75% Mg and 25% Ca", "family": "dipole layers between amorphous silica and largely crystalline hafnia", "design": {"dopant": "Mg", "codopant": "Ca", "share": 25}, "added_cations_1e14_per_cm2": {"Ca": 1.81, "Mg": 5.44}, "method": "Learned potentials made this structure. NEP89 quenched the two films, and PET-MAD relaxed them, and then, with every mass set to 25 u, melted the middle of the stack at 5000 K, held it at 3200 K for 4.5 ps, cooled it to 1400 K in 9 ps and then to 100 K, and relaxed it. r²SCAN at 500 eV (PAW, Γ point, dipole correction) then relaxed it for up to 12 steps, towards 0.12 eV/Å. Atoms tagged 0 stayed where the potentials put them, and those tagged 2 moved as one body. The undoped stacks' and crystalline oxides' values were calculated beforehand in the DFT code, with the same PAW files. A threshold shift is the vacuum step of a blank, which is the same stack with a layer of HfO₂, less this stack's.", "check_against_measurements": "This method missed its check: for six elements, differences between mean shifts were 0.32 V off, where 0.25 was allowed and predicting no change gives 0.44. That supports a large change's direction, and not its size. The other quantities are unchecked. No measured shift was compared for Ca.", "limits": "There is no silicon channel, gate metal or fixed charge, and the layer was put at the interface by hand. The potentials have no explicit long-range electrostatics. PET-MAD's energies favour large dipoles more than r²SCAN's do, so it probably exaggerates differences between layers. The slab's free faces can set its gap. The melt's height is fixed by an assumed volume for each oxide, which the added thickness mostly repeats.", "note": "This is one small glass. Its step scatters from glass to glass by 0.6 to 1.2 V, depending on the layer, so only the mean of many is a prediction. A state's shares are as the DFT code divides it among the atoms, and another division would give other shares.", "zero_of_the_shifts": "The blank only adds HfO₂ to HfO₂, which should shift nothing, yet its vacuum step lies 0.26 ± 0.05 V from that of the stack with no layer, for an unknown cause. So the zero of these shifts is unsure by about that much, and those from the blank were mostly more negative than the measured ones.", "threshold_shift_of_all_cells_V": {"mean": -0.391, "standard_error": 0.074, "cells": 128, "mean_from_the_stack_with_no_layer": -0.126}, "r2SCAN": {"vacuum_step_hafnia_less_silica_eV": -1.595, "slab_gap_eV": 3.988, "highest_filled_state_shares": {"O": 0.94, "Si": 0.01, "Hf": 0.03, "Mg": 0.01, "Ca": 0.01}, "lowest_empty_state_shares": {"O": 0.39, "Si": 0.0, "Hf": 0.61, "Mg": 0.0, "Ca": 0.0}, "threshold_shift_V": 0.003, "largest_force_left_eV_per_angstrom": 0.191, "dopants": {"Ca": {"effective_coordination_number": 4.35, "oxygen_bond_angstrom": 2.321, "share_of_its_oxygens_on_Si": 0.56, "share_of_its_oxygens_on_Hf": 0.44}, "Mg": {"effective_coordination_number": 4.11, "oxygen_bond_angstrom": 2.009, "share_of_its_oxygens_on_Si": 0.62, "share_of_its_oxygens_on_Hf": 0.43}}, "Si_O_Si_bridges": 41, "oxygens_on_one_Si": 14, "O_O_bonds": 0}, "structure_from_the_learned_potentials": {"cell_angstrom": [10.5, 10.5, 28.0], "elements": "O O O Si O O Si O O Si Si Si O O Si Si O Si O Si O Si Si Si O O Si O Si O O O Si Si O O Si O O Si O O Si O O O O O O O O O O Si O Si Si O O Si O O O O O O O O Si O O O O O O O Hf Hf Hf Hf Hf Hf O Hf O Hf O O O O Hf O Hf O O O Hf O O Hf O O O O O O Hf Hf O O O O Hf Hf O O O O O O O O O O Hf O O O O O Hf Hf Hf Hf O Hf O Hf O O O O O Hf O Mg O O Mg O Mg O O O Ca Mg Ca Mg Mg O", "tags": "1001000010000011101111011111001000101000010000101111001100011000011101012112222121111112122211222211221111112121212121112122212122112222121212211111111111111111", "positions_angstrom": [[2.8, 7.67, 10.778], [1.394, 6.51, 7.382], [8.62, 4.161, 5.124], [1.672, 3.73, 11.676], [8.257, 10.079, 8.664], [5.277, 7.773, 5.596], [3.845, 8.242, 6.164], [9.301, 0.424, 6.563], [5.583, 8.759, 9.602], [4.896, 7.31, 8.875], [1.675, 0.043, 8.75], [8.517, 4.153, 8.252], [9.757, 8.275, 7.296], [2.667, 0.768, 7.713], [7.123, 9.331, 9.698], [6.932, 1.635, 11.139], [6.087, 1.685, 12.532], [6.628, 7.547, 6.45], [4.53, 6.104, 9.864], [4.969, 8.242, 15.428], [4.068, 1.961, 9.859], [8.998, 6.594, 10.205], [4.367, 3.67, 6.167], [3.362, 6.238, 11.091], [8.522, 10.011, 13.47], [0.042, 3.942, 11.847], [9.438, 2.923, 12.535], [2.286, 3.404, 13.131], [2.022, 5.938, 5.999], [6.277, 7.185, 8.017], [8.005, 8.009, 10.23], [3.202, 4.806, 6.033], [3.911, 0.792, 6.702], [8.727, 9.536, 7.214], [6.46, 2.381, 9.708], [3.847, 7.892, 7.768], [10.064, 10.454, 13.243], [3.892, 2.138, 5.744], [4.679, 3.568, 7.756], [0.535, 7.675, 8.102], [0.061, 2.708, 6.293], [8.87, 3.791, 13.736], [7.195, 4.681, 5.795], [7.486, 8.92, 6.382], [1.434, 8.998, 8.346], [0.747, 5.16, 5.282], [10.419, 9.634, 11.886], [3.81, 9.864, 5.922], [10.372, 7.047, 9.456], [7.109, 10.489, 10.858], [9.208, 6.622, 11.801], [3.277, 1.059, 12.376], [7.202, 4.192, 7.333], [10.064, 4.243, 5.944], [8.405, 5.197, 9.554], [4.341, 5.658, 14.122], [5.148, 2.332, 8.685], [7.341, 6.294, 5.734], [0.371, 0.977, 8.549], [2.948, 1.368, 10.85], [2.282, 10.484, 10.247], [2.702, 7.331, 5.41], [9.688, 4.899, 7.395], [8.979, 2.593, 8.369], [5.714, 4.137, 5.317], [2.252, 5.038, 10.924], [3.15, 5.758, 15.258], [8.395, 2.306, 11.46], [9.943, 1.676, 7.417], [5.096, 4.219, 14.176], [5.21, 1.019, 7.698], [5.205, 7.524, 16.934], [10.009, 0.944, 22.876], [2.982, 9.717, 19.233], [1.384, 1.685, 17.466], [1.26, 3.338, 20.86], [3.012, 4.755, 21.341], [1.26, 2.092, 22.447], [8.266, 7.337, 22.451], [9.97, 6.088, 17.18], [6.512, 4.756, 21.34], [8.261, 3.366, 18.737], [6.82, 1.527, 15.479], [8.34, 8.606, 18.732], [3.266, 1.405, 15.098], [2.962, 0.557, 16.819], [6.467, 7.313, 19.17], [8.271, 8.586, 20.868], [1.109, 4.609, 17.178], [1.262, 5.865, 21.06], [10.013, 10.001, 21.354], [1.263, 8.587, 20.867], [1.032, 3.231, 18.652], [10.116, 9.742, 19.257], [10.016, 8.633, 22.83], [3.011, 8.635, 22.824], [8.261, 2.09, 22.446], [3.009, 3.387, 22.816], [3.971, 5.967, 12.56], [6.55, 6.064, 17.698], [10.01, 3.386, 22.821], [4.76, 0.617, 21.057], [9.719, 2.099, 18.555], [6.021, 9.436, 15.157], [6.553, 9.82, 19.166], [4.738, 10.066, 17.321], [4.762, 8.602, 18.763], [2.913, 5.669, 17.291], [4.763, 5.869, 21.052], [10.098, 7.315, 18.76], [6.509, 3.386, 22.811], [3.209, 7.168, 18.724], [3.009, 10.003, 21.35], [6.58, 0.43, 17.091], [3.016, 6.192, 22.869], [6.568, 4.602, 19.249], [8.263, 0.613, 21.061], [9.954, 4.577, 19.185], [8.388, 10.088, 17.287], [2.944, 4.308, 19.071], [3.011, 0.947, 22.872], [8.149, 7.199, 17.21], [1.259, 0.615, 21.062], [4.758, 3.343, 20.857], [6.511, 10.004, 21.349], [6.642, 2.173, 18.239], [6.513, 6.193, 22.868], [1.288, 9.634, 17.02], [8.267, 3.337, 20.859], [8.264, 5.866, 21.057], [1.366, 8.241, 15.193], [4.85, 3.337, 18.721], [4.76, 2.092, 22.441], [4.764, 7.339, 22.447], [10.012, 6.191, 22.873], [10.013, 4.752, 21.345], [5.341, 6.935, 14.486], [1.263, 7.338, 22.452], [8.157, 4.631, 17.079], [6.514, 8.635, 22.821], [3.91, 1.924, 17.923], [4.762, 8.591, 20.865], [6.509, 0.946, 22.87], [1.393, 8.425, 18.706], [10.19, 6.863, 15.357], [8.761, 8.552, 12.07], [1.747, 2.447, 10.708], [1.448, 7.112, 17.034], [1.64, 8.725, 11.767], [4.88, 4.806, 17.299], [1.836, 1.483, 13.786], [3.381, 8.69, 15.354], [0.702, 10.16, 14.384], [1.362, 7.612, 13.367], [7.116, 3.656, 15.05], [10.268, 0.429, 17.677], [10.476, 5.761, 13.436], [6.767, 0.3, 13.96], [4.285, 2.473, 13.558], [10.325, 1.602, 13.097]]}, "structure_after_r2SCAN": {"cell_angstrom": [10.5, 10.5, 28.0], "elements": "O O O Si O O Si O O Si Si Si O O Si Si O Si O Si O Si Si Si O O Si O Si O O O Si Si O O Si O O Si O O Si O O O O O O O O O O Si O Si Si O O Si O O O O O O O O Si O O O O O O O Hf Hf Hf Hf Hf Hf O Hf O Hf O O O O Hf O Hf O O O Hf O O Hf O O O O O O Hf Hf O O O O Hf Hf O O O O O O O O O O Hf O O O O O Hf Hf Hf Hf O Hf O Hf O O O O O Hf O Mg O O Mg O Mg O O O Ca Mg Ca Mg Mg O", "tags": "1001000010000011101111011111001000101000010000101111001100011000011101012112222121111112122211222211221111112121212121112122212122112222121212211111111111111111", "positions_angstrom": [[2.968, 7.741, 10.532], [1.394, 6.51, 7.382], [8.62, 4.161, 5.124], [1.474, 3.917, 11.378], [8.257, 10.079, 8.664], [5.277, 7.773, 5.596], [3.845, 8.242, 6.164], [9.301, 0.424, 6.563], [5.591, 8.739, 9.615], [4.896, 7.31, 8.875], [1.675, 0.043, 8.75], [8.517, 4.153, 8.252], [9.757, 8.275, 7.296], [2.667, 0.768, 7.713], [7.136, 9.302, 9.693], [6.944, 1.624, 11.015], [6.128, 1.71, 12.398], [6.628, 7.547, 6.45], [4.573, 6.007, 9.752], [5.044, 8.3, 14.907], [4.093, 2.001, 9.85], [9.009, 6.59, 10.214], [4.367, 3.67, 6.167], [3.365, 6.255, 10.887], [8.699, 10.169, 13.33], [-0.159, 4.066, 11.326], [9.433, 3.052, 12.242], [1.786, 3.816, 12.949], [2.022, 5.938, 5.999], [6.277, 7.185, 8.017], [8.019, 7.997, 10.228], [3.202, 4.806, 6.033], [3.911, 0.792, 6.702], [8.727, 9.536, 7.214], [6.485, 2.385, 9.618], [3.847, 7.892, 7.768], [10.18, 10.63, 12.887], [3.892, 2.138, 5.744], [4.679, 3.568, 7.756], [0.535, 7.675, 8.102], [0.061, 2.708, 6.293], [8.96, 3.872, 13.522], [7.195, 4.681, 5.795], [7.486, 8.92, 6.382], [1.434, 8.998, 8.346], [0.747, 5.16, 5.282], [10.43, 9.702, 11.587], [3.81, 9.864, 5.922], [10.393, 7.061, 9.468], [7.103, 10.483, 10.819], [9.25, 6.636, 11.805], [3.26, 1.393, 12.347], [7.202, 4.192, 7.333], [10.064, 4.243, 5.944], [8.388, 5.219, 9.535], [4.349, 5.625, 13.886], [5.148, 2.332, 8.685], [7.341, 6.294, 5.734], [0.371, 0.977, 8.549], [2.926, 1.515, 10.81], [2.294, 10.574, 10.258], [2.702, 7.331, 5.41], [9.688, 4.899, 7.395], [8.979, 2.593, 8.369], [5.714, 4.137, 5.317], [2.14, 5.196, 10.659], [3.137, 5.841, 14.967], [8.372, 2.328, 11.289], [9.943, 1.676, 7.417], [5.071, 4.187, 13.961], [5.21, 1.019, 7.698], [5.255, 7.886, 16.536], [10.164, 1.606, 22.516], [3.161, 10.334, 18.826], [1.738, 2.19, 17.526], [1.414, 3.999, 20.5], [3.167, 5.416, 20.981], [1.414, 2.754, 22.088], [8.42, 7.998, 22.091], [10.096, 6.649, 16.872], [6.666, 5.418, 20.981], [8.462, 4.059, 18.394], [6.581, 1.801, 15.149], [8.468, 9.241, 18.347], [3.222, 1.746, 14.969], [3.141, 0.999, 16.732], [6.628, 7.941, 18.737], [8.426, 9.248, 20.509], [1.225, 5.133, 16.843], [1.416, 6.527, 20.701], [10.167, 10.663, 20.994], [1.418, 9.248, 20.508], [1.171, 3.852, 18.36], [10.246, 10.389, 18.903], [10.17, 9.295, 22.47], [3.166, 9.297, 22.464], [8.416, 2.752, 22.086], [3.164, 4.049, 22.456], [3.936, 5.946, 12.356], [6.716, 6.64, 17.271], [10.165, 4.048, 22.461], [4.915, 1.278, 20.697], [9.875, 2.798, 18.0], [6.036, 9.36, 14.318], [6.624, 10.467, 18.854], [4.922, 10.373, 16.82], [4.897, 9.079, 18.384], [3.043, 6.176, 16.934], [4.918, 6.531, 20.693], [10.215, 7.967, 18.41], [6.663, 4.048, 22.452], [3.325, 7.734, 18.407], [3.164, 10.665, 20.99], [6.539, 1.125, 17.006], [3.171, 6.854, 22.509], [6.713, 5.258, 18.888], [8.418, 1.275, 20.702], [10.106, 5.261, 18.856], [8.416, 10.764, 16.987], [3.122, 4.829, 18.664], [3.165, 1.608, 22.512], [8.309, 7.813, 16.838], [1.413, 1.276, 20.703], [4.913, 4.004, 20.498], [6.665, 10.666, 20.99], [6.902, 2.886, 17.929], [6.667, 6.854, 22.508], [1.435, 10.18, 16.69], [8.421, 3.999, 20.5], [8.418, 6.528, 20.697], [1.47, 8.562, 14.752], [5.054, 3.936, 18.375], [4.914, 2.754, 22.082], [4.919, 8.001, 22.088], [10.166, 6.853, 22.514], [10.167, 5.414, 20.986], [5.443, 6.806, 14.284], [1.417, 8.0, 22.092], [8.312, 5.232, 16.7], [6.668, 9.296, 22.461], [4.529, 2.273, 17.554], [4.917, 9.253, 20.505], [6.663, 1.608, 22.51], [1.52, 8.993, 18.351], [10.31, 7.214, 15.007], [8.834, 8.558, 12.082], [1.747, 2.579, 10.533], [1.56, 7.618, 16.716], [1.682, 8.807, 11.392], [5.054, 5.3, 16.927], [1.819, 1.902, 13.627], [3.467, 8.686, 14.848], [0.866, 10.404, 13.996], [1.438, 7.757, 13.016], [7.158, 3.964, 14.768], [10.416, 1.037, 17.34], [10.74, 5.781, 13.296], [6.943, 0.4, 13.764], [4.631, 2.274, 13.613], [10.393, 1.766, 12.741]]}, "run_times": ["melt and quench of 2 cells with the learned potential PET-MAD, 64 runs (160 atoms): 2,763 to 6,867 s each on 4 vCPUs (AMD EPYC).", "r²SCAN relaxation, 128 runs (160 atoms): 96 to 1,149 s each on 16 vCPUs (AMD EPYC, Intel Xeon).", "HSE06 single point, 4 runs (160 atoms): 396 to 776 s each on 16 vCPUs (AMD EPYC, Intel Xeon)."]}